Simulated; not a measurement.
{"formula": "Sr2Ga2S5", "space_group": "Pbca", "property": "Bader charges", "method": {"name": "r²SCAN, with Bader's analysis of the density", "program": "our DFT code", "known_error": "In our tests on over 100 crystals, our DFT code's and VASP's mean charges of an element differed by 0.01 e in the median, and by about 0.3 e at most, in perchlorates, where our DFT code's match a calculation with all the electrons."}, "notes": ["Sites are numbered by element in the order of the structure's list, and are given only where an element's atoms differ by 0.05 e or more.", "A Bader charge is not an oxidation state: in a salt it's usually smaller, and in an alloy it also counts how the atoms share the space.", "Our own script averages the atoms' charges, and gives any maximum of the density on a bond between two like atoms of a non-metal or metalloid to those atoms.", "The remaining notes are on the crystal's structure and ground state.", "The gap in r²SCAN is typically 20 to 30% too narrow, by our tests."], "values": {"mean_charges_e": {"Sr": 1.57, "Ga": 1.31, "S": -1.15}, "charges_of_unlike_sites_e": {"S1": -1.24, "S2": -1.05, "S3": -1.15, "S4": -1.25, "S5": -1.07}, "mean_basin_volumes_Å3": {"Sr": 19.2, "Ga": 12.3, "S": 29.9}}, "structure": {"cell": {"a": 11.202, "b": 12.569, "c": 12.065}, "sites": [["Sr", "8c", -0.0005, 0.1972, 0.0236], ["Sr", "8c", 0.2478, 0.191, 0.7455], ["Ga", "8c", 0.06, 0.5485, 0.2039], ["Ga", "8c", 0.2245, 0.0273, 0.4633], ["S", "8c", 0.0067, 0.7181, 0.2235], ["S", "8c", 0.0709, 0.5635, 0.8834], ["S", "8c", 0.0964, 0.0243, 0.8788], ["S", "8c", 0.2355, 0.2045, 0.4851], ["S", "8c", 0.2484, 0.0396, 0.1375]], "relaxed_in": "r²SCAN", "starting_structure": "a measured one from the Crystallography Open Database"}, "ground_state": {"method": "r²SCAN", "program": "our DFT code", "energy_above_hull_meV_per_atom": 7, "magnetic_order": "none"}, "run_times": {"this_property": ["Our DFT code, r²SCAN single point with Bader charges (72 atoms, 36 k-points): 72 s on 16 vCPUs (AMD EPYC)."]}}